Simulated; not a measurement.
{"formula": "MgPdAu2", "space_group": "I-4m2", "property": "optical response and colour of a metal", "method": {"name": "r²SCAN", "program": "dft", "known_error": "In our tests on 21 metals, its reflectance near 633 nm missed the measured one by 4 percentage points in the median, but by 19 to 28 in copper, TiN and AuAl₂, and in an earlier test by 38 in VN."}, "notes": ["The spectrum is that of independent particles, without local fields or spin–orbit coupling. The free electrons' damping isn't calculated, but taken as 0.1 eV. The transitions between bands are smeared by 0.1 eV, and their lifetimes, which would smooth peaks and dips, are left out.", "A reflectance is a flat surface's at normal incidence, and the colour is that of its mirror reflection in daylight. They and ε are means over polarisations. The film is free-standing and has that mean ε, and the sunlight is AM1.5G. The sphere is far smaller than the wavelength, and a value for a range is a mean over photon energy.", "r²SCAN puts the filled d bands of Au too high, so any transitions from them begin too low, in a true metal by some tenths of an eV.", "The lowest plasmon is taken as the first energy at which ε₁ rises through zero with an ε₂ under 2, or under 5 if that zero is sharp."], "structure": {"cell": {"a": 4.041, "c": 8.091}, "sites": [["Mg", "2a", 0, 0, 0], ["Pd", "2c", 0, 0.5, 0.25], ["Au", "2b", 0, 0, 0.5], ["Au", "2d", 0, 0.5, 0.75]], "relaxed_in": "r²SCAN", "starting_structure": "a calculated one from the Alexandria database"}, "values": {"unscreened_plasma_energy_of_free_electrons_eV": 6.68, "least_unscreened_plasma_energy_over_polarisations_eV": 5.78, "polarisation_of_plasmon_and_onset": "along c", "lowest_plasmon_eV": null, "interband_onset_eV": null, "reflectance_percent": {"450 nm": 51, "550 nm": 57, "633 nm": 64, "650 nm": 65}, "permittivity_at_633_nm": {"ε1": -8.4, "ε2": 14}, "interband_ε2": {"0.5 eV": 11, "0.75 eV": 15, "1 eV": 24, "1.25 eV": 31, "1.5 eV": 18, "2 eV": 13, "3 eV": 9.3, "5 eV": 4.9}, "plasmonic_quality_−ε1/ε2_at_633_nm": 0.61, "colour_CIELAB": {"L*": 81, "a*": 2, "b*": 7, "C*": 7}, "sunlight_absorbed_by_an_opaque_piece_percent": 33, "daylight_through_a_10_nm_film_percent": 33, "width_of_hyperbolic_range_eV": 0.0, "absorption_of_a_small_sphere_in_water_um2_per_um3": {"400 to 700 nm": 23, "700 to 1350 nm": 4.2}, "mean_interband_ε2_from_800_to_2500_nm": 21}, "ground_state": {"method": "r²SCAN", "program": "dft", "energy_above_hull_meV_per_atom": 33, "magnetic_order": "none"}, "notes_on_the_results": {"notes": ["The free electrons' plasma energy is 6.68 eV (5.8 across c and 8.2 along c). The plasmon is given for light polarised along c, where the crystal conducts best. That polarisation's ε₁ first rises through zero at 7.98 eV, but with an ε₂ of 2.3 that is too damped to count as a plasmon. With such a loss a zero counts only if its width is under a fifth of its energy, and this one's width is 4.06 eV. That polarisation has no plasmon up to 24 eV.", "Up to 8 eV, the mean ε₂ of the transitions between bands has a local peak of 32 at 1.2 eV. For light polarised along c, the ε₂ of the transitions between bands is already over 1 at 0.3 eV, the lowest energy that is looked at, so no onset is given.", "At 633 nm, by axis, ε is −7.0 + 16i across c and −11 + 8.8i along c. Depending on the polarisation, it reflects 60% across c and 72% along c, a contrast of 11 points by the unrounded values.", "The absorption of a small sphere of it in water has no strong, clear peak between 0.5 and 5 eV, but rises to 91 μm² per μm³ by 5 eV. The sphere's plasmon needs ε₁ near −3.5 and a small ε₂.", "From 7.16 eV to 7.98 eV, ε₁ is negative for one polarisation and positive for another, and that is the widest of several such stretches. But to count as hyperbolic it has to be larger in size than ε₂ in both, and no such range is 0.05 eV wide. Within that stretch it comes nearest at 7.86 eV, where ε is 0.18 + 3.1i across c and −0.14 + 2.3i along c.", "The remaining notes are on the crystal's structure and ground state.", "The crystal lies 33 meV per atom above another structure of this formula, one from Alexandria in space group P4/mmm."]}, "run_times": {"this_property": ["r²SCAN single point with independent-particle optics (4 atoms, 864 k-points, 60 bands, k·p interpolation between the k-points): 57 s on 4 vCPUs (Intel Xeon)."]}}